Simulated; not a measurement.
{"formula": "AgAlGe2O6", "space_group": "C2/c", "property": "point defect", "of": {"defect": "F on O's site", "site": ["O", "8f", 0.1233, 0.1125, 0.6932]}, "method": {"name": "HSE06 supercell at one k-point, with the atoms held where r²SCAN left them after a search in PBEsol, and corrected for its size", "program": "VASP 6.6.1, with our DFT code for the band gap and the permittivities, and pydefect 0.10.1 for the correction"}, "notes": ["Only the nearest neighbours are listed, so longer bonds may be left out.", "The remaining notes are on the crystal's structure and ground state.", "r²SCAN puts Cu's and Ag's filled d levels too high, so such a compound's gap is typically 0.8 to 1.5 eV too narrow, and can close."], "caution": "Some of these results are doubtful; see the notes after them.", "values": {"host_band_gap_eV": 3.24, "stable_charges": [1, -1], "transition_levels": [{"charges": "+1/-1", "above_valence_band_eV": 2.45, "below_conduction_band_eV": 0.79}]}, "structure": {"cell": {"a": 9.997, "b": 10.932, "c": 5.432, "beta": 112.04}, "sites": [["Ag", "4e", 0, 0.0978, 0.25], ["Al", "4e", 0, 0.7855, 0.25], ["Ge", "8f", 0.1907, 0.417, 0.1875], ["O", "8f", 0.0928, 0.2894, 0.045], ["O", "8f", 0.1233, 0.1125, 0.6932], ["O", "8f", 0.1537, 0.4577, 0.4688]], "relaxed_in": "r²SCAN", "starting_structure": "a calculated one from the Alexandria database"}, "ground_state": {"method": "r²SCAN", "program": "our DFT code", "energy_above_hull_meV_per_atom": 75, "magnetic_order": "none"}, "notes_on_the_results": {"notes": ["Charges from +1 to −1 were calculated, in a supercell of 80 atoms whose images lie 10.2 Å apart. There, at one mean-value k-point, away from Γ, VASP relaxed 15 defect structures with PBEsol, and then, with r²SCAN, the best at each charge that the defect held. A relaxation stops, often at its first step in the second functional, once it is predicted to gain under 4 meV more in the first or 8 meV in the second, and that gain is counted. One that runs out of steps may have up to 50 meV left. The size correction (after Kumagai and Oba) uses a static permittivity of 6.1 to 8.9 by axis. Of three sites it is on the one that is lowest at a charge of +1, by 0.05 and 0.36 eV in PBEsol. Its other charges were started only there, and on another site its levels may differ.", "VASP then ran HSE06 on four of the defect's structures and on the perfect cell, with the atoms held. Those are the states that were stable in r²SCAN or might become so, and the hybrid hasn't tested any other charge. The valence-band top is the perfect cell's highest level, moved by r²SCAN's step from its k-point to the true top, and the gap of 3.2 eV is HSE06's by our DFT code.", "As the Fermi level rises through the gap, the defect's charge goes from +1 to −1. (+1/−1) lies 2.45 eV above the valence-band top and 0.79 eV below the conduction-band bottom. It takes more than one electron at once (negative U), and there the charge 0 lies 0.69 eV higher by a hydrogen-like estimate.", "Counting from the valence-band top, the study from r²SCAN's energies, in the same gap, has (+1/−1) at 2.31 eV.", "At a charge of +1, it has 1 Al at 1.73 Å and 1 Ag at 2.34 Å, where O had 1 Ge at 1.75 Å, 1 Al at 1.77 Å and 1 Ag at 2.26 Å (of which 1 Ge is now 2.65 Å away), and one Ge atom has moved 0.9 Å away from the defect's site. At a charge of −1, it has 1 Al at 1.73 Å and 1 Ag at 2.37 Å, where O had 1 Ge at 1.75 Å, 1 Al at 1.77 Å and 1 Ag at 2.26 Å (of which 1 Ge is now 2.52 Å away), and lies 1.5 Å off the site, and one Ag atom has moved 1.0 Å towards the defect's site.", "HSE06 often makes so wide a gap too narrow, by a few tenths of an eV or, in the widest, by over 2 eV, so levels may lie further from one edge or both than is given, and one just inside the true gap may be missed."], "on_the_method": {"known_error": "Twenty donors' levels were 0.13 eV from measured ones on average, but the eight deeper than 0.1 eV were 0.3 off and the worst 1.2."}}, "run_times": {"this_property": ["Our DFT code, r²SCAN single point (20 atoms, 36 k-points): 11 s on 4 vCPUs (AMD EPYC).", "Our DFT code, HSE06 single point with band energies (20 atoms, 36 k-points, bands at 1 k-point): 84 s on 16 vCPUs (AMD EPYC).", "Our DFT code, r²SCAN single point with band energies (20 atoms, 75 k-points, bands at 4 k-points): 15 s on 4 vCPUs (AMD EPYC).", "Our DFT code, r²SCAN DFPT Γ-point phonons, permittivity and Born charges with their ground state (20 atoms, 60 k-points, further k-points of its own for the field's response): 91 s on 16 vCPUs (AMD EPYC).", "pydefect, finite-size charge corrections, 21 runs: 2 to 3 s each on 4 vCPUs (AMD EPYC), summing to 55 s.", "Its runs, timed or not, include those on the perfect crystal, and the semilocal search for the defect's structures."]}}